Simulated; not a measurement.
{"formula": "AgCuZnSnSe4", "space_group": "I-4", "property": "surface energy and band edges", "of": {"face": "(1 0 1)", "terminations": ["Se, with Zn at 0.63 Å beneath it as cut", "Cu, with Se at 0.54 Å beneath it as cut"]}, "method": {"name": "r²SCAN+rVV10 on a slab", "program": "dft"}, "notes": ["The cut breaks 5.3 Cu–Se (2.41 Å), 2.7 Ag–Se (2.61 Å) and 2.7 Zn–Se (2.44 Å) bonds per nm², for the two new faces together.", "The slab's two sides differ, so its energy and stress are their means, and any pair of numbers is in the order of the terminations.", "The slab is bare and stoichiometric. A learned potential (PET-OMat) chose its cut.", "The values leave out spin–orbit coupling.", "The remaining notes are on the crystal's structure and ground state.", "r²SCAN+rVV10 puts Cu's and Ag's filled d levels too high, so such a compound's gap is typically 0.6 to 1.1 eV too narrow, and can close."], "caution": "Some of these results are doubtful; see the notes after them.", "structure": {"cell": {"a": 5.804, "c": 11.531}, "sites": [["Ag", "2a", 0, 0, 0], ["Cu", "2c", 0, 0.5, 0.25], ["Zn", "2b", 0, 0, 0.5], ["Sn", "2d", 0, 0.5, 0.75], ["Se", "8g", 0.2257, 0.2497, 0.3727]], "relaxed_in": "r²SCAN+rVV10", "starting_structure": "a calculated one from the Open Quantum Materials Database", "slab": {"atoms": 32, "thickness_A": 20.7, "surface_cell": {"a": 5.8, "b": 7.08, "gamma": 114.2}}}, "values": {"mean_surface_energy_J_per_m2": null, "ionisation_energy_eV": null, "electron_affinity_eV": null}, "ground_state": {"method": "r²SCAN+rVV10", "program": "dft", "energy_above_hull_meV_per_atom": 21, "magnetic_order": "none"}, "notes_on_the_results": {"notes": ["As cut, the slab seems to have an electric field inside, from a polar cut or from charge that passes between its sides, and it wasn't relaxed. Another termination of this face needn't have one. Such a field tilts a slab's levels, and makes its energy depend on its thickness. So its figures are unreliable, and none is given as a value."], "on_the_method": {"known_error": "None applies, since it gives no value."}}, "run_times": {"this_property": ["The learned potential PET-OMat, first guess at the structure, which DFT may not use (8 atoms): 11 s on 4 vCPUs (AMD EPYC).", "The learned potential PET-OMat, screening and relaxations of candidate slabs, 5 runs (at most 128 atoms): from 50 s (1 face) to 2.8 min (14 faces) on 16 vCPUs, summing to 7.7 min.", "r²SCAN+rVV10 single point, 35 runs: from 18 s (24 atoms, 9 k-points, cell with vacuum) to 9.3 min (96 atoms, 28 k-points, cell with vacuum) on 16 vCPUs (AMD EPYC), summing to 83 min.", "r²SCAN+rVV10 single point, 8 runs: from 17 s (8 atoms, 144 k-points) to 1.9 min (8 atoms, 1,024 k-points) on 4 vCPUs, summing to 7.3 min.", "r²SCAN+rVV10 relaxation in a fixed cell, 7 runs (cell with vacuum): from 60 s (32 atoms, 12 k-points, 6 steps) to 4.2 min (64 atoms, 6 k-points, 12 steps) on 16 vCPUs (AMD EPYC), summing to 16 min.", "HSE06 single point with band energies, 2 runs (8 atoms, 75 k-points): 29 s (bands at 1 k-point) and 43 s (bands at 3 k-points) on 16 vCPUs (Intel Xeon).", "HSE06 single point, 3 runs: from 38 s (8 atoms, 75 k-points) to 33 min (32 atoms, 8 k-points, cell with vacuum) on 16 vCPUs (AMD EPYC), summing to 53 min.", "r²SCAN+rVV10 single point with band energies, 2 runs (8 atoms, bands at 1 k-point): 9 s (5×5×5 k-mesh) and 15 s (75 k-points) on 4 vCPUs (AMD EPYC).", "r²SCAN+rVV10 single point with band energies (48 atoms, 50 k-points, bands at 22 k-points, cell with vacuum): 4.4 min on 16 vCPUs (AMD EPYC).", "Together these used 44 vCPU-hours.", "These runs were for 9 cuts of its faces together."]}}